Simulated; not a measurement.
{"material": "amorphous SiO₂/largely crystalline HfO₂ with an oxide layer of 50% Sc and 50% Tc", "family": "dipole layers between amorphous silica and largely crystalline hafnia", "design": {"dopant": "Sc", "codopant": "Tc", "share": 50}, "added_cations_1e14_per_cm2": {"Sc": 3.63, "Tc": 3.63}, "method": "Learned potentials made this structure. NEP89 quenched the two films, and PET-MAD relaxed them, and then, with every mass set to 25 u, melted the middle of the stack at 5000 K, held it at 3200 K for 4.5 ps, cooled it to 1400 K in 9 ps and then to 100 K, and relaxed it. r²SCAN at 500 eV (PAW, Γ point, dipole correction) then relaxed it for up to 12 steps, towards 0.12 eV/Å. Atoms tagged 0 stayed where the potentials put them, and those tagged 2 moved as one body. The undoped stacks' and crystalline oxides' values were calculated beforehand in the DFT code, with the same PAW files. A threshold shift is the vacuum step of a blank, which is the same stack with a layer of HfO₂, less this stack's. In trials with Tc alone, no chain of bonds joined the silica to the hafnia in 8 of 11 cells. The shift of such a cell is that of two separate faces with the oxide between them, and not of a bonded gate stack.", "check_against_measurements": "This method missed its check: for six elements, differences between mean shifts were 0.32 V off, where 0.25 was allowed and predicting no change gives 0.44. That supports a large change's direction, and not its size. The other quantities are unchecked. Measured with Sc alone, in other stacks: −0.05 V for a whole film of its oxide, with fixed charge taken out (Adachi et al., ECS Transactions 11(4), 157, 2007). No measured shift was compared for Tc.", "limits": "There is no silicon channel, gate metal or fixed charge, and the layer was put at the interface by hand. The potentials have no explicit long-range electrostatics. PET-MAD's energies favour large dipoles more than r²SCAN's do, so it probably exaggerates differences between layers. The slab's free faces can set its gap. The melt's height is fixed by an assumed volume for each oxide, which the added thickness mostly repeats.", "note": "This is one small glass. Its step scatters from glass to glass by 0.6 to 1.2 V, depending on the layer, so only the mean of many is a prediction. A state's shares are as the DFT code divides it among the atoms, and another division would give other shares.", "zero_of_the_shifts": "The blank only adds HfO₂ to HfO₂, which should shift nothing, yet its vacuum step lies 0.26 ± 0.05 V from that of the stack with no layer, for an unknown cause. So the zero of these shifts is unsure by about that much, and those from the blank were mostly more negative than the measured ones. This layer's mean shift is negative from the blank and positive from the stack with no layer, so the calculation doesn't show which way it moves a threshold.", "threshold_shift_of_all_cells_V": {"mean": -0.241, "standard_error": 0.084, "cells": 105, "mean_from_the_stack_with_no_layer": 0.039}, "r2SCAN": {"vacuum_step_hafnia_less_silica_eV": -0.393, "slab_gap_eV": 0.788, "highest_filled_state_shares": {"Si": 0.0, "O": 0.93, "Hf": 0.07, "Sc": 0.0, "Tc": 0.0}, "lowest_empty_state_shares": {"Si": 0.01, "O": 0.48, "Hf": 0.0, "Sc": 0.0, "Tc": 0.5}, "threshold_shift_V": -1.52, "largest_force_left_eV_per_angstrom": 0.067, "dopants": {"Sc": {"effective_coordination_number": 4.73, "oxygen_bond_angstrom": 2.069, "share_of_its_oxygens_on_Si": 0.22, "share_of_its_oxygens_on_Hf": 0.83}, "Tc": {"effective_coordination_number": 4.13, "oxygen_bond_angstrom": 1.748, "share_of_its_oxygens_on_Si": 0.22, "share_of_its_oxygens_on_Hf": 0.33}}, "Si_O_Si_bridges": 43, "oxygens_on_one_Si": 10, "O_O_bonds": 0}, "structure_from_the_learned_potentials": {"cell_angstrom": [10.5, 10.5, 31.0], "elements": "Si Si O O O O Si Si O Si Si Si O O Si O O O O O Si Si Si O Si Si O O Si Si O Si O O O O O Si Si O O O O O O O O O O O Si O Si O O O Si O O O Si O O O O O O O O Si Si O O O O O O O O Hf Hf O Hf Hf O O Hf O O Hf Hf O O O Hf O O O O O O O Hf O O Hf Hf Hf Hf O O Hf Hf O O O Hf Hf O O O O O O Hf O O Hf Hf O O O O Hf O O Hf O O O Hf O Hf O O Sc O O O O O Sc O O Tc O O Sc Tc O O O O Sc O O Tc O Tc O O O", "tags": "0101000101110111110101010110000011101111000110111011010110100001100110101222221122222221122112121212111111122221122122211121221212122111112211111111111111111111111111111111", "positions_angstrom": [[0.085, 1.847, 6.541], [0.929, 7.951, 9.438], [5.733, 1.923, 9.204], [1.612, 3.225, 11.896], [9.48, 2.924, 5.91], [9.494, 8.159, 6.481], [8.336, 3.964, 6.537], [0.4, 8.177, 14.822], [6.788, 7.422, 6.251], [3.256, 3.115, 11.72], [6.866, 1.765, 10.378], [5.006, 0.511, 12.408], [6.843, 3.628, 5.962], [3.101, 7.121, 12.03], [4.411, 7.981, 11.609], [3.821, 1.614, 12.104], [4.959, 6.1, 14.635], [9.559, 9.05, 14.475], [8.656, 5.58, 6.433], [7.469, 7.843, 15.707], [0.212, 9.227, 6.832], [0.195, 4.072, 11.619], [4.4, 2.756, 8.809], [9.375, 3.856, 12.65], [8.275, 7.118, 6.913], [8.817, 6.984, 9.907], [7.336, 8.996, 12.855], [4.267, 8.167, 5.47], [3.259, 9.254, 6.22], [3.869, 7.798, 8.588], [1.657, 8.867, 6.109], [5.261, 3.991, 6.223], [4.515, 3.54, 14.993], [5.741, 7.096, 12.096], [0.891, 7.376, 13.516], [4.216, 2.88, 5.598], [4.438, 9.471, 12.27], [6.75, 1.305, 14.912], [5.077, 4.718, 13.851], [3.637, 3.317, 10.135], [1.594, 2.156, 5.992], [10.28, 0.24, 6.345], [2.362, 7.375, 9.016], [4.633, 8.046, 9.997], [1.618, 9.079, 15.348], [8.092, 7.309, 8.533], [8.327, 1.583, 9.664], [1.028, 8.253, 11.029], [7.128, 2.993, 11.418], [3.715, 9.208, 7.791], [7.777, 3.402, 12.852], [7.988, 6.006, 10.889], [5.203, 6.975, 6.149], [4.061, 4.25, 12.624], [8.313, 3.641, 8.118], [7.525, 10.479, 15.401], [8.45, 9.194, 15.677], [0.012, 2.103, 8.143], [10.331, 6.748, 9.374], [4.516, 6.73, 7.589], [3.172, 1.799, 6.269], [5.078, 5.465, 5.523], [3.427, 1.845, 7.88], [0.774, 5.61, 11.682], [10.077, 3.618, 10.176], [3.462, 0.288, 5.713], [4.916, 3.97, 7.836], [8.685, 8.271, 10.962], [6.237, 0.598, 11.329], [9.313, 2.744, 9.011], [1.457, 7.056, 12.069], [0.502, 9.185, 8.451], [9.78, 4.203, 16.72], [4.362, 4.245, 23.717], [1.886, 2.489, 25.475], [4.695, 5.994, 25.529], [9.945, 2.487, 25.53], [1.886, 5.992, 25.476], [9.153, 8.038, 19.755], [9.96, 7.546, 21.539], [3.252, 9.491, 24.002], [7.135, 9.493, 25.474], [5.84, 7.74, 25.104], [0.588, 4.237, 25.105], [4.362, 0.742, 23.718], [1.835, 7.742, 23.516], [0.588, 7.738, 25.103], [3.476, 7.171, 16.871], [6.455, 0.526, 21.021], [0.591, 0.738, 25.105], [8.503, 9.49, 24.002], [2.567, 4.514, 19.88], [3.567, 5.982, 21.972], [9.615, 0.739, 23.717], [6.35, 3.682, 17.958], [7.085, 7.738, 23.517], [3.63, 7.445, 19.853], [1.886, 9.49, 25.475], [5.948, 5.87, 21.053], [7.136, 5.993, 25.476], [4.914, 9.319, 16.437], [4.79, 4.728, 18.754], [7.478, 4.159, 21.412], [6.644, 4.451, 13.444], [3.855, 9.38, 21.782], [2.553, 9.26, 20.056], [2.976, 6.002, 18.447], [3.251, 5.994, 24.002], [5.838, 0.74, 25.104], [4.694, 9.491, 25.529], [7.133, 2.49, 25.474], [10.264, 7.833, 17.983], [0.477, 0.637, 21.673], [9.946, 5.988, 25.527], [1.835, 4.241, 23.519], [0.854, 9.08, 21.222], [8.502, 2.488, 24.003], [8.502, 5.989, 24.002], [4.692, 2.494, 25.53], [7.23, 10.061, 18.71], [10.396, 7.087, 15.948], [0.436, 2.522, 21.704], [9.612, 4.236, 23.718], [3.314, 2.823, 21.714], [3.252, 2.493, 24.002], [7.085, 0.74, 23.518], [8.751, 6.474, 17.888], [5.837, 4.242, 25.106], [1.347, 4.211, 21.411], [7.082, 4.242, 23.519], [8.505, 6.013, 21.825], [1.835, 0.743, 23.517], [9.613, 7.74, 23.715], [4.874, 7.587, 21.52], [8.662, 9.286, 21.951], [0.474, 1.945, 17.765], [4.395, 1.326, 20.61], [5.52, 0.85, 13.914], [4.364, 7.743, 23.715], [9.945, 9.488, 25.529], [4.415, 4.498, 20.815], [5.165, 2.033, 18.873], [5.5, 7.333, 16.322], [2.67, 4.134, 17.023], [9.264, 9.332, 17.055], [5.476, 0.369, 17.66], [8.416, 2.612, 21.951], [6.81, 4.965, 16.529], [9.192, 0.444, 20.311], [1.564, 9.081, 18.306], [2.225, 0.725, 20.62], [2.879, 9.14, 16.762], [3.38, 1.371, 16.567], [8.32, 6.594, 13.508], [7.554, 7.441, 12.267], [4.147, 10.268, 19.149], [7.479, 4.551, 19.383], [8.538, 5.938, 16.082], [7.673, 9.997, 20.399], [6.615, 8.416, 20.658], [10.306, 3.926, 19.539], [1.125, 6.446, 18.519], [5.743, 3.054, 21.157], [7.398, 6.693, 19.436], [6.039, 7.186, 18.15], [8.247, 2.407, 18.168], [3.074, 2.925, 15.871], [1.798, 2.796, 14.806], [9.831, 3.134, 18.082], [0.643, 6.012, 21.535], [6.206, 1.916, 16.345], [7.749, 2.237, 14.005]]}, "structure_after_r2SCAN": {"cell_angstrom": [10.5, 10.5, 31.0], "elements": "Si Si O O O O Si Si O Si Si Si O O Si O O O O O Si Si Si O Si Si O O Si Si O Si O O O O O Si Si O O O O O O O O O O O Si O Si O O O Si O O O Si O O O O O O O O Si Si O O O O O O O O Hf Hf O Hf Hf O O Hf O O Hf Hf O O O Hf O O O O O O O Hf O O Hf Hf Hf Hf O O Hf Hf O O O Hf Hf O O O O O O Hf O O Hf Hf O O O O Hf O O Hf O O O Hf O Hf O O Sc O O O O O Sc O O Tc O O Sc Tc O O O O Sc O O Tc O Tc O O O", "tags": "0101000101110111110101010110000011101111000110111011010110100001100110101222221122222221122112121212111111122221122122211121221212122111112211111111111111111111111111111111", "positions_angstrom": [[0.085, 1.847, 6.541], [0.93, 7.944, 9.422], [5.733, 1.923, 9.204], [1.661, 3.122, 11.865], [9.48, 2.924, 5.91], [9.494, 8.159, 6.481], [8.336, 3.964, 6.537], [0.565, 8.091, 14.691], [6.788, 7.422, 6.251], [3.301, 3.016, 11.699], [6.9, 1.697, 10.321], [5.083, 0.418, 12.33], [6.843, 3.628, 5.962], [3.175, 7.034, 11.928], [4.479, 7.91, 11.558], [3.889, 1.512, 12.031], [5.086, 5.993, 14.509], [9.72, 8.945, 14.327], [8.656, 5.58, 6.433], [7.655, 7.725, 15.578], [0.212, 9.227, 6.832], [0.272, 3.996, 11.581], [4.4, 2.756, 8.809], [9.466, 3.794, 12.617], [8.275, 7.118, 6.913], [8.856, 6.94, 9.871], [7.422, 8.849, 12.879], [4.267, 8.167, 5.47], [3.259, 9.254, 6.22], [3.869, 7.798, 8.588], [1.657, 8.867, 6.109], [5.261, 3.991, 6.223], [4.653, 3.432, 14.975], [5.804, 7.0, 12.0], [0.994, 7.18, 13.438], [4.216, 2.88, 5.598], [4.514, 9.378, 12.253], [6.905, 1.164, 14.788], [5.18, 4.582, 13.797], [3.645, 3.304, 10.126], [1.594, 2.156, 5.992], [10.28, 0.24, 6.345], [2.362, 7.375, 9.016], [4.686, 8.042, 9.955], [1.809, 8.994, 15.125], [8.092, 7.309, 8.533], [8.348, 1.53, 9.584], [1.043, 8.197, 11.017], [7.212, 2.901, 11.365], [3.715, 9.208, 7.791], [7.886, 3.291, 12.791], [8.081, 5.918, 10.848], [5.203, 6.975, 6.149], [4.12, 4.12, 12.611], [8.313, 3.641, 8.118], [7.673, 10.344, 15.277], [8.625, 9.072, 15.545], [0.012, 2.103, 8.143], [10.358, 6.723, 9.314], [4.516, 6.73, 7.589], [3.172, 1.799, 6.269], [5.078, 5.465, 5.523], [3.427, 1.845, 7.88], [0.874, 5.519, 11.55], [10.096, 3.583, 10.16], [3.462, 0.288, 5.713], [4.916, 3.97, 7.836], [8.712, 8.201, 10.942], [6.293, 0.492, 11.232], [9.313, 2.744, 9.011], [1.537, 6.956, 11.977], [0.502, 9.185, 8.451], [10.03, 4.084, 16.314], [4.567, 4.001, 23.479], [2.09, 2.245, 25.237], [4.899, 5.75, 25.29], [10.149, 2.243, 25.291], [2.091, 5.748, 25.237], [9.311, 7.873, 19.575], [10.172, 7.316, 21.334], [3.456, 9.247, 23.764], [7.339, 9.249, 25.235], [6.044, 7.496, 24.865], [0.793, 3.993, 24.866], [4.567, 0.498, 23.48], [2.039, 7.498, 23.278], [0.792, 7.494, 24.865], [3.665, 7.031, 16.692], [6.677, 0.282, 20.793], [0.795, 0.494, 24.866], [8.707, 9.246, 23.763], [2.773, 4.325, 19.635], [3.778, 5.71, 21.731], [9.819, 0.495, 23.479], [6.547, 3.505, 17.701], [7.29, 7.494, 23.278], [3.82, 7.236, 19.651], [2.09, 9.246, 25.237], [6.141, 5.644, 20.785], [7.341, 5.749, 25.238], [5.107, 9.174, 16.253], [4.972, 4.541, 18.446], [7.692, 3.893, 21.18], [6.731, 4.3, 13.376], [4.077, 9.148, 21.56], [2.754, 9.051, 19.849], [3.141, 5.844, 18.249], [3.456, 5.75, 23.764], [6.042, 0.496, 24.866], [4.898, 9.247, 25.29], [7.337, 2.246, 25.235], [10.449, 7.699, 17.828], [0.652, 0.421, 21.439], [10.15, 5.744, 25.288], [2.039, 3.997, 23.28], [1.056, 8.852, 20.99], [8.706, 2.244, 23.765], [8.707, 5.745, 23.763], [4.896, 2.25, 25.292], [7.419, 9.844, 18.476], [10.584, 7.004, 15.818], [0.652, 2.303, 21.365], [9.817, 3.992, 23.48], [3.504, 2.625, 21.462], [3.457, 2.249, 23.763], [7.289, 0.496, 23.279], [8.972, 6.28, 17.721], [6.042, 3.998, 24.867], [1.599, 3.986, 21.194], [7.287, 3.998, 23.281], [8.7, 5.785, 21.569], [2.039, 0.499, 23.279], [9.818, 7.496, 23.476], [5.075, 7.344, 21.305], [8.897, 9.09, 21.734], [0.733, 1.78, 17.291], [4.608, 1.088, 20.42], [5.646, 0.762, 13.809], [4.568, 7.499, 23.477], [10.149, 9.244, 25.29], [4.64, 4.261, 20.525], [5.386, 1.84, 18.709], [5.695, 7.196, 16.188], [2.697, 3.971, 16.864], [9.466, 9.211, 16.901], [5.714, 0.164, 17.518], [8.636, 2.356, 21.707], [7.02, 4.832, 16.312], [9.394, 0.227, 20.063], [1.767, 8.92, 18.094], [2.439, 0.49, 20.43], [3.074, 8.987, 16.56], [3.531, 1.229, 16.443], [8.379, 6.447, 13.443], [7.605, 7.32, 12.229], [4.354, 10.062, 18.937], [7.665, 4.293, 19.153], [8.744, 5.803, 15.907], [7.895, 9.746, 20.164], [6.821, 8.193, 20.464], [10.541, 3.712, 19.119], [1.302, 6.308, 18.346], [5.944, 2.829, 20.984], [7.611, 6.464, 19.266], [6.244, 7.024, 18.0], [8.504, 2.261, 17.747], [3.181, 2.761, 15.753], [1.994, 2.589, 14.6], [10.089, 2.965, 17.648], [0.842, 5.774, 21.288], [6.356, 1.786, 16.195], [7.91, 2.092, 13.894]]}, "run_times": ["melt and quench of 2 cells with the learned potential PET-MAD, 64 runs (172 atoms): 2,296 to 7,483 s each on 4 vCPUs (AMD EPYC, Intel Xeon).", "r²SCAN relaxation, 128 runs (172 atoms): 174 to 1,281 s each on 16 vCPUs (AMD EPYC, Intel Xeon).", "HSE06 single point, 4 runs (172 atoms): 741 to 2,002 s each on 16 vCPUs (AMD EPYC, Intel Xeon)."]}